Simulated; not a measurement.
{"formula": "Ti2Au6In", "space_group": "C2/m", "property": "optical response and colour of a metal", "method": {"name": "r²SCAN", "program": "dft", "known_error": "In our tests on 21 metals, its reflectance near 633 nm missed the measured one by 4 percentage points in the median, but by 19 to 28 in copper, TiN and AuAl₂, and in an earlier test by 38 in VN."}, "notes": ["The spectrum is that of independent particles, without local fields or spin–orbit coupling. The free electrons' damping isn't calculated, but taken as 0.1 eV. The transitions between bands are smeared by 0.1 eV, and their lifetimes, which would smooth peaks and dips, are left out.", "A reflectance is a flat surface's at normal incidence, and the colour is that of its mirror reflection in daylight. They and ε are means over polarisations. The film is free-standing and has that mean ε, and the sunlight is AM1.5G. The sphere is far smaller than the wavelength, and a value for a range is a mean over photon energy.", "r²SCAN puts the filled d bands of Au too high, so any transitions from them begin too low, in a true metal by some tenths of an eV.", "The lowest plasmon is taken as the first energy at which ε₁ rises through zero with an ε₂ under 2, or under 5 if that zero is sharp. The strongest peak of energy loss can lie far higher. Over 8 eV ε₁ often grazes zero, so the plasmon can be many eV wide, and another zero could have counted. Its energy hasn't been tested against measurement."], "structure": {"cell": {"a": 4.903, "b": 15.008, "c": 4.931, "beta": 119.58}, "sites": [["Ti", "4g", 0, 0.1644, 0], ["Au", "4i", 0.3286, 0, 0.1677], ["Au", "8j", 0.1617, 0.3303, 0.3272], ["In", "2c", 0, 0, 0.5]], "relaxed_in": "r²SCAN", "starting_structure": "a calculated one from the Alexandria database"}, "values": {"unscreened_plasma_energy_of_free_electrons_eV": 2.87, "least_unscreened_plasma_energy_over_polarisations_eV": 2.47, "polarisation_of_plasmon_and_onset": "in the direction in which the crystal conducts best", "lowest_plasmon_eV": 11.24, "interband_onset_eV": null, "reflectance_percent": {"450 nm": 52, "550 nm": 55, "633 nm": 55, "650 nm": 56}, "permittivity_at_633_nm": {"ε1": 4.1, "ε2": 24}, "interband_ε2": {"0.5 eV": 50, "0.75 eV": 39, "1 eV": 36, "1.25 eV": 30, "1.5 eV": 28, "2 eV": 24, "3 eV": 16, "5 eV": 9.9}, "colour_CIELAB": {"L*": 79, "a*": -1, "b*": 2, "C*": 2}, "sunlight_absorbed_by_an_opaque_piece_percent": 44, "daylight_through_a_10_nm_film_percent": 18, "width_of_hyperbolic_range_eV": 0.0, "absorption_of_a_small_sphere_in_water_um2_per_um3": {"400 to 700 nm": 12, "700 to 1350 nm": 4.1}, "mean_interband_ε2_from_800_to_2500_nm": 35}, "ground_state": {"method": "r²SCAN", "program": "dft", "energy_above_hull_meV_per_atom": 55, "magnetic_order": "none"}, "notes_on_the_results": {"notes": ["The free electrons' plasma energy is 2.87 eV (3.3 at 16° from a, 2.8 along b and 2.5 at 45° from c). The plasmon is given for light polarised in the direction in which the crystal conducts best. That polarisation's ε₁ first rises through zero at 0.60 eV, but with an ε₂ of 44 that is too damped to count as a plasmon. The lowest zero that is sharp, or has little loss, is the plasmon at 11.24 eV.", "For light polarised in the direction in which the crystal conducts best, the ε₂ of the transitions between bands is already over 1 at 0.3 eV, the lowest energy that is looked at, so no onset is given. A clear window, in which it stays under 1 just above the plasmon, is looked for only where the plasmon lies under 5 eV.", "At 633 nm, by axis, ε is −0.16 + 24i at 54° from c, 3.4 + 24i at 24° from a and 9.1 + 25i along b. Depending on the polarisation, the reflectance runs from 53 to 56%, a contrast of 3 points.", "The absorption of a small sphere of it in water has no strong, clear peak between 0.5 and 5 eV, but rises to 52 μm² per μm³ by 5 eV. The sphere's plasmon needs ε₁ near −3.5 and a small ε₂.", "From 2.40 eV to 4.27 eV, ε₁ is negative for one polarisation and positive for another, and that is the widest of several such stretches. But to count as hyperbolic it has to be larger in size than ε₂ in both, and no such range is 0.05 eV wide. Within that stretch it comes nearest at 3.76 eV, where ε is −3.0 + 13i along b and 4.4 + 13i at 17° from a."]}, "run_times": {"this_property": ["r²SCAN single point with independent-particle optics (9 atoms, 375 k-points, 134 bands, k·p interpolation between the k-points): 3.9 min on 4 vCPUs (AMD EPYC)."]}}